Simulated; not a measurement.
{"title": "β-hydride elimination, on amorphous SiO₂ with 4.1 OH per nm²: first SiH₂(NEt₂)₂ binds at O–H and loses NEt₂ as HNEt₂; and in this step the grafted group's NEt₂ gives a hydrogen to the central atom and leaves", "sort": "β-hydride elimination", "process": "Steps of this sort occur in a precursor's thermal decomposition, as in chemical vapour deposition. These molecules and this surface are one of many combinations that were calculated for comparison, and need not be a working process.", "equation": "O–SiH₂(NEt₂)* → O–SiH₃* + EtN=CHMe", "notation": "A star marks what is bound to the surface. The atoms before a grafted atom count the surface's hydrogens that its ligands have taken, and it may be bonded to more. NEt₂ is diethylamido.", "surface": "amorphous SiO₂ with 4.1 OH per nm², carrying the product of O–H* + SiH₂(NEt₂)₂ → O–SiH₂(NEt₂)* + HNEt₂. Its Si atom is bonded to one O of the face's own", "molecules": ["SiH₂(NEt₂)₂, bis(diethylamino)silane (BDEAS)"], "series": [{"series": "on several surfaces: first SiH₂(NEt₂)₂ binds at X–H and loses NEt₂ as HNEt₂; and in this step the grafted group's NEt₂ gives a hydrogen to the central atom and leaves", "what_changes": "the surface", "here": "amorphous SiO₂ with 4.1 OH per nm²"}], "method": {"slab": "The slab was cut from a glass that the learned potential PET-MAD-S 1.6 quenched from the melt, and that r²SCAN+rVV10 relaxed to zero stress. Its lower part is held, and the cut bonds there are capped with H or OH. That potential chose which silanols to condense, and annealed the top, and r²SCAN+rVV10 then chose among several forms. This is one patch of 1.5 nm² of one glass, whose sites differ from each other and from other patches'. It has strained small rings, and hollows about 5 Å deep. For this record DFT relaxed all but the 34 held atoms of the slab's 118 (Si₃₀C₄H₂₃NO₆₀), in a periodic cell of 12.05 by 12.04 Å at 91° (1.45 nm²) that is 27.5 Å high.", "dft": "Plane-wave PAW DFT in our DFT code, with a cutoff of 540 eV (around which the plane waves fade out), the Γ point alone, Gaussian smearing of 0.01 eV and a dipole correction. Each gas is one molecule in a box, at the same cutoff. Structures were converged on r²SCAN+rVV10's own forces, to 0.03 eV/Å unless a doubt says otherwise, by our optimiser, in which a learned potential only chooses the next point. Each energy is then a single point with a search for lower electronic states, magnetic ones included. The values in HSE06-D3(BJ), rev-vdW-DF2, RPBE and ωB97M-V are such single points on r²SCAN+rVV10's structures, and not those methods' own minima or saddles. RPBE has no dispersion term, so can put a state that dispersion binds, as it does a large adsorbed molecule, far too high.", "search": "Paths were searched with the potential PET-MAD (PET-MAD-S 1.6, learned from r²SCAN without spin), with D3(BJ) added. From 2 choices of reacting atoms it relaxed 224 poses with the bonds half made, tried to climb from 44 of them to saddles, and drove the bonds from 20 other starts, and found 19 paths, repeats included. A second learned potential made 164 further searches for saddles. The path that is given began as the second potential's proposal. 10 of the lowest paths were then tried in DFT. The record gives one that runs downhill from the gas if there is one, and otherwise the lowest, preferring those without side reactions. Each saddle has a negative curvature in DFT, and was followed down on both sides. A lower path, or another reaction altogether, may exist.", "clusters": "A value “on a cluster” is the slab's in ωB97M-V, plus the named method's less ωB97M-V's on C4H13NOSi, which is cut from each structure around the reacting atoms, with H on its 1 cut bonds. A gas is its own cluster. Those runs are our DFT code's, all-electron and scalar-relativistic, with the functionals in x2c-TZVPPall with added diffuse functions, and with no counterpoise correction. CCSD(T) is on restricted Hartree–Fock orbitals, with a frozen core and frozen natural orbitals, in x2c-TZVPPall, and MP2 adds the step to x2c-QZVPPall with diffuse functions, without extrapolating. Whatever the cluster leaves out, such as most of a molecule's binding by dispersion, stays the hybrid's. As a test of the cut, the change from r²SCAN+rVV10 to ωB97M-V in the barrier differs by 0.00 eV between cluster and slab, or 0% of that value.", "zero_point_terms": "They are harmonic, from the vibrations of 19 atoms at and around the reacting bonds, with all the others held. Each is for r²SCAN+rVV10's own states, and needn't suit a method whose value is between others.", "warnings": "The optimiser's points go through the program's interface for dynamics, which can warn of a trajectory's energy whenever the search jumps to an unrelated structure. A real change of electronic state at a given structure shows against its single point, and is then listed as a doubt."}, "known_errors": ["This sort of step hasn't been checked against measurements. Where 17 of our saddles' energies from the gas were set against experiments, mostly for small molecules on silicon and metals, r²SCAN+rVV10 was off by 0.38 eV on average (70% of their mean size), and too low in 16. On the same structures the error was 0.30 eV (55%) in rev-vdW-DF2, 0.28 eV (51%) in RPBE.", "In 97 random steps of this kind, searched with one potential, a second search with twice the tries found a path more than 0.1 eV lower, or one with no barrier, in 16, where barriers averaged 0.9 eV. Three slower ones hadn't ended, and neither search can find a mechanism that wasn't among its routes.", "On our structures, mostly of non-metals, VASP's single points repeated 133 of r²SCAN+rVV10's barriers to 0.008 eV on average (1% of their mean size), and 159 reaction energies to 0.012 eV (1%). A finer k-mesh moved such values by under 0.01 eV on average (under 1%), and by 0.17 eV at most.", "Energies are electronic ones, extrapolated to no smearing, with no zero-point, thermal or entropy terms and no spin–orbit coupling. They hold for this slab and coverage, and the slab's size wasn't varied for this case."], "reacting_bonds": {"site_and_mechanism": "from a CH₂ bonded to one C and one N", "bonds_to_form": ["Si101–H113"], "bonds_to_break": ["C105–H113"], "bonds_free_to_break_or_stay": ["Si101–N106"]}, "outcome": "One saddle was found on the path.", "values": [{"quantity": "barrier", "definition": "The energy of the saddle less that of the surface before the step. The path itself starts 0.12 eV above the latter, and no barrier between those two was calculated.", "eV": {"r²SCAN+rVV10": 2.71, "CCSD(T) on a cluster": 2.97, "HSE06-D3(BJ)": 2.76, "rev-vdW-DF2": 2.59, "RPBE": 2.52, "ωB97M-V": 2.92}, "agreement": "The slab's 4 methods with dispersion span 0.33 eV, or 12% of r²SCAN+rVV10's value.", "zero_point_term_to_add_eV": {"r²SCAN+rVV10": -0.13}}, {"quantity": "reverse barrier", "definition": "The energy of the saddle less that of the path's end.", "eV": {"r²SCAN+rVV10": 1.32, "CCSD(T) on a cluster": 1.63, "HSE06-D3(BJ)": 1.4, "rev-vdW-DF2": 1.36, "RPBE": 1.64, "ωB97M-V": 1.55}, "agreement": "The slab's 4 methods with dispersion span 0.23 eV, or 17% of r²SCAN+rVV10's value.", "zero_point_term_to_add_eV": {"r²SCAN+rVV10": 0.06}}, {"quantity": "reaction energy", "definition": "The energy of the products apart less that of the surface before the step. It's negative where the step releases energy. The surface after was relaxed from this path's end, and may not be in its lowest form.", "eV": {"r²SCAN+rVV10": 2.26, "CCSD(T) on a cluster": 2.19, "HSE06-D3(BJ)": 2.27, "rev-vdW-DF2": 2.06, "RPBE": 1.04, "ωB97M-V": 2.22}, "agreement": "The slab's 4 methods with dispersion agree on the sign, and span 0.21 eV, or 9% of r²SCAN+rVV10's value. RPBE, without dispersion, has the same sign as r²SCAN+rVV10.", "zero_point_term_to_add_eV": {"r²SCAN+rVV10": -0.24}}, {"quantity": "reaction energy before anything leaves", "definition": "The energy of the path's end less that of the surface before the step.", "eV": {"r²SCAN+rVV10": 1.39, "CCSD(T) on a cluster": 1.34, "HSE06-D3(BJ)": 1.36, "rev-vdW-DF2": 1.22, "RPBE": 0.88, "ωB97M-V": 1.37}, "agreement": "The slab's 4 methods with dispersion agree on the sign, and span 0.17 eV, or 12% of r²SCAN+rVV10's value. RPBE, without dispersion, has the same sign as r²SCAN+rVV10.", "zero_point_term_to_add_eV": {"r²SCAN+rVV10": -0.18}}, {"quantity": "desorption energy of what leaves", "definition": "The energy of the products apart less that of the path's end. It includes the surface's relaxation afterwards, and no barrier to it was searched for.", "eV": {"r²SCAN+rVV10": 0.87, "CCSD(T) on a cluster": 0.85, "HSE06-D3(BJ)": 0.91, "rev-vdW-DF2": 0.83, "RPBE": 0.16, "ωB97M-V": 0.85}, "agreement": "The slab's 4 methods with dispersion agree on the sign, and span 0.08 eV, or 9% of r²SCAN+rVV10's value. RPBE, without dispersion, has the same sign as r²SCAN+rVV10.", "zero_point_term_to_add_eV": {"r²SCAN+rVV10": -0.05}}], "rate_constants": {"about": "log₁₀ of rates in s⁻¹ over one saddle at one site, by harmonic transition-state theory. Each takes its method's energies, and r²SCAN+rVV10's quantum vibrations of the atoms that the zero-point terms cover, with those under 50 cm⁻¹ raised to that. The spread is that of the methods with dispersion. It isn't the whole error, since tunnelling, other paths, anharmonic motion and the other atoms' entropy are left out. None is given where a barrier is too low for the theory, or from a molecule that the method binds by under 3kT. They haven't been checked against measurements, and aren't rates of growth or etching.", "tables": [{"of": "From the surface before the step over the saddle.", "rates": [{"celsius": 100, "log10_per_second": {"r²SCAN+rVV10": -22.5, "CCSD(T) on a cluster": -26.0, "HSE06-D3(BJ)": -23.1, "rev-vdW-DF2": -20.8, "RPBE": -19.9, "ωB97M-V": -25.3}, "spread_in_decades": 5.2}, {"celsius": 200, "log10_per_second": {"r²SCAN+rVV10": -15.1, "CCSD(T) on a cluster": -17.8, "HSE06-D3(BJ)": -15.5, "rev-vdW-DF2": -13.7, "RPBE": -13.0, "ωB97M-V": -17.2}, "spread_in_decades": 4.1}, {"celsius": 300, "log10_per_second": {"r²SCAN+rVV10": -10.2, "CCSD(T) on a cluster": -12.4, "HSE06-D3(BJ)": -10.6, "rev-vdW-DF2": -9.1, "RPBE": -8.5, "ωB97M-V": -12.0}, "spread_in_decades": 3.3}, {"celsius": 400, "log10_per_second": {"r²SCAN+rVV10": -6.8, "CCSD(T) on a cluster": -8.7, "HSE06-D3(BJ)": -7.1, "rev-vdW-DF2": -5.8, "RPBE": -5.3, "ωB97M-V": -8.3}, "spread_in_decades": 2.9}]}, {"of": "Backwards from the path's end over the saddle. The molecule can desorb instead, so this doesn't rank gases by how readily they react.", "rates": [{"celsius": 100, "log10_per_second": {"r²SCAN+rVV10": -8.5, "CCSD(T) on a cluster": -12.6, "HSE06-D3(BJ)": -9.6, "rev-vdW-DF2": -9.0, "RPBE": -12.7, "ωB97M-V": -11.6}, "spread_in_decades": 4.1}, {"celsius": 200, "log10_per_second": {"r²SCAN+rVV10": -4.7, "CCSD(T) on a cluster": -8.0, "HSE06-D3(BJ)": -5.6, "rev-vdW-DF2": -5.1, "RPBE": null, "ωB97M-V": -7.1}, "spread_in_decades": 3.3}, {"celsius": 300, "log10_per_second": {"r²SCAN+rVV10": -2.3, "CCSD(T) on a cluster": -4.9, "HSE06-D3(BJ)": -3.0, "rev-vdW-DF2": -2.6, "RPBE": null, "ωB97M-V": -4.3}, "spread_in_decades": 2.6}, {"celsius": 400, "log10_per_second": {"r²SCAN+rVV10": -0.5, "CCSD(T) on a cluster": -2.8, "HSE06-D3(BJ)": -1.1, "rev-vdW-DF2": -0.8, "RPBE": null, "ωB97M-V": -2.2}, "spread_in_decades": 2.3}]}]}, "notes": ["A separate search over sites and conformers found no product of this equation alone that lies more than 0.05 eV below this path's."], "states": {"about": "All of these are r²SCAN+rVV10's, unless a key names another method. An atom's number is its place in the cell, and a bonded neighbour is any atom within about 1.3 times the sum of the covalent radii, which at a saddle can be a mere contact. Energies count from the surface before the step, with any arriving gas far away. An imaginary wavenumber is from DFT's curvature along a direction that the optimiser's model gave, so its size is a lower limit. Stiff vibrations are the harmonic ones above 1300 cm⁻¹, of the atoms around the reacting bonds alone. A slab's gap and edges are those of the whole thin slab at its k-points, surface states and underside included, so they aren't the material's own. Where a molecule has no bound empty level, its LUMO is a state of its box. The dipole is the whole cell's, and is positive where its positive end is on top.", "in_order": [{"state": "the surface before the step", "is": "a minimum", "energy_eV": 0.0, "lengths_Å": {"Si101–H113": 2.86, "C105–H113": 1.09, "Si101–N106": 1.76}, "bonded_neighbours_Å": {"Si101": "H102 1.48, H103 1.48, O92 1.63, N106 1.76", "C105": "H113 1.09, H112 1.09, N106 1.48, C104 1.52", "N106": "C105 1.48, C107 1.49, Si101 1.76", "H113": "C105 1.09"}, "bader_charges_e": {"Si101": 3.05, "C105": 0.37, "N106": -1.5, "H113": 0.01}, "gap_eV": {"r²SCAN+rVV10": 4.85, "HSE06-D3(BJ)": 5.76}, "band_edges_from_the_vacuum_eV": {"r²SCAN+rVV10": {"highest_filled": -6.59, "lowest_empty": -1.74}, "HSE06-D3(BJ)": {"highest_filled": -7.26, "lowest_empty": -1.5}}, "dipole_e_Å": -0.35}, {"state": "the path's start", "is": "a minimum", "energy_eV": 0.12, "lengths_Å": {"Si101–H113": 2.87, "C105–H113": 1.1, "Si101–N106": 1.77}}, {"state": "the saddle", "is": "a saddle", "energy_eV": 2.71, "lengths_Å": {"Si101–H113": 1.61, "C105–H113": 1.45, "Si101–N106": 2.14}, "angles_deg": {"C105–H113–Si101": 96, "N106–Si101–H113": 74}, "imaginary_wavenumber_per_cm": 473, "bonded_neighbours_Å": {"Si101": "H103 1.47, H102 1.47, H113 1.61, O92 1.67, N106 2.14, C105 2.27", "C105": "H112 1.09, N106 1.36, C104 1.50, Si101 2.27", "N106": "C105 1.36, C107 1.46, Si101 2.14", "H113": "Si101 1.61"}, "bader_charges_e": {"Si101": 2.96, "C105": 0.46, "N106": -1.31, "H113": -0.45}, "gap_eV": {"r²SCAN+rVV10": 4.56, "HSE06-D3(BJ)": 5.49}, "dipole_e_Å": -0.36}, {"state": "the path's end", "is": "a minimum", "energy_eV": 1.39, "lengths_Å": {"Si101–H113": 1.48, "C105–H113": 3.04, "Si101–N106": 3.86}, "bonded_neighbours_Å": {"Si101": "H103 1.48, H102 1.48, H113 1.48, O92 1.64", "C105": "H112 1.09, N106 1.27, C104 1.49", "N106": "C105 1.27, C107 1.46", "H113": "Si101 1.48"}, "bader_charges_e": {"Si101": 2.95, "C105": 0.75, "N106": -1.26, "H113": -0.7}, "gap_eV": {"r²SCAN+rVV10": 5.17, "HSE06-D3(BJ)": 6.28}, "dipole_e_Å": -0.35}, {"state": "the surface after the step", "is": "a minimum", "lengths_Å": {"Si101–H113": 1.48}, "stiff_vibrations_per_cm": [2161, 2235, 2268], "bonded_neighbours_Å": {"Si101": "H103 1.48, H113 1.48, H102 1.49, O92 1.64", "H113": "Si101 1.48"}, "bader_charges_e": {"Si101": 2.96, "H113": -0.69}, "gap_eV": {"r²SCAN+rVV10": 6.23, "HSE06-D3(BJ)": 7.35}, "band_edges_from_the_vacuum_eV": {"r²SCAN+rVV10": {"highest_filled": -8.31, "lowest_empty": -2.08}, "HSE06-D3(BJ)": {"highest_filled": -9.21, "lowest_empty": -1.86}}, "dipole_e_Å": -0.62}, {"state": "the leaving gas", "is": "a molecule of C₄H₉N", "bonded_neighbours_Å": {"C105": "H112 1.10, N106 1.26, C104 1.49", "N106": "C105 1.26, C107 1.45"}, "bader_charges_e": {"C105": 0.78, "N106": -1.23}, "homo_lumo_gap_eV": {"r²SCAN+rVV10": 5.18, "HSE06-D3(BJ)": 6.33}}]}, "structures": {"about": "Positions in Å of the reacting groups and the atoms that hold them, with the vacuum along +z. The slab is periodic in its plane, so two bonded atoms may be printed a cell apart. The minima and saddles are r²SCAN+rVV10's.", "the path's start": "O92 11.23 0.96 15.77; Si101 11.39 1.93 17.07; H102 10.08 2.53 17.40; H103 11.91 1.10 18.19; C104 14.69 3.84 15.56; C105 13.63 2.78 15.80; N106 12.55 3.21 16.73; C107 13.09 3.81 17.97; C108 12.00 4.21 18.96; H109 15.35 3.96 16.42; H110 14.25 4.81 15.33; H111 15.31 3.54 14.72; H112 13.15 2.52 14.85; H113 14.12 1.87 16.18; H114 13.79 3.11 18.45; H115 13.66 4.70 17.70; H116 11.28 4.89 18.49; H117 11.46 3.36 19.36; H118 12.46 4.73 19.80", "the saddle": "O92 11.25 0.71 15.77; Si101 11.87 2.13 16.41; H102 10.80 3.05 16.02; H103 12.29 1.74 17.76; C104 15.07 3.21 15.51; C105 13.58 3.41 15.65; N106 12.97 3.92 16.75; C107 13.74 4.00 18.00; C108 12.86 4.56 19.10; H109 15.51 2.71 16.37; H110 15.51 4.21 15.43; H111 15.30 2.66 14.61; H112 13.10 3.70 14.72; H113 13.21 2.01 15.53; H114 14.12 3.01 18.29; H115 14.61 4.64 17.85; H116 12.49 5.54 18.83; H117 12.00 3.91 19.27; H118 13.42 4.64 20.03", "the path's end": "O92 11.19 0.80 15.79; Si101 12.44 1.60 16.48; H102 11.92 2.74 17.27; H103 13.17 0.66 17.36; C104 16.09 5.13 15.90; C105 14.63 4.81 15.85; N106 13.73 5.23 16.64; C107 14.11 6.12 17.74; C108 12.91 6.47 18.60; H109 16.50 5.03 16.90; H110 16.25 6.17 15.59; H111 16.65 4.49 15.22; H112 14.29 4.17 15.04; H113 13.34 2.09 15.41; H114 14.89 5.64 18.35; H115 14.57 7.03 17.33; H116 12.17 7.01 18.02; H117 12.45 5.56 19.00; H118 13.21 7.09 19.44"}, "run_times": ["search for the lowest product with the learned potential PET-MAD and D3(BJ), 2 runs (118 to 134 atoms): 682 to 802 s each on 16 vCPUs (AMD EPYC).", "first guesses at the step's saddles with the learned potential PET-MAD and D3(BJ), 2 runs (118 to 134 atoms): 366 to 612 s each on 16 vCPUs (AMD EPYC, Intel Xeon).", "relaxations with a learned potential, and not DFT, 2 runs (104 to 118 atoms): 13 to 65 s each on one shared H100.", "checks of the proposed structures with the learned potential PET-MAD and D3(BJ), 3 runs (118 to 134 atoms): 97 to 229 s each on 8 vCPUs (AMD EPYC, Intel Xeon).", "r²SCAN+rVV10 relaxation in our DFT code, with the learned potential PET-MAD choosing the steps, 11 runs (101 to 118 atoms): 30 to 109 s each on 16 vCPUs (AMD EPYC, Intel Xeon).", "r²SCAN+rVV10 single point in our DFT code, with a search for lower electronic states, 14 runs (101 to 118 atoms): 40 to 140 s each on 16 vCPUs (AMD EPYC, Intel Xeon).", "r²SCAN+rVV10 relaxation of a molecule in our DFT code, with the learned potential PET-MAD choosing the steps (33 atoms): 34 s on 16 vCPUs (AMD EPYC).", "r²SCAN+rVV10 single point of a molecule in our DFT code, with a search for lower electronic states (33 atoms): 33 s on 16 vCPUs (AMD EPYC).", "search for the step's paths with the learned potential PET-MAD and D3(BJ) (118 atoms): 2,643 s on 16 vCPUs (Intel Xeon).", "searches for saddles and their ends with a learned potential, and not DFT, 3 runs (118 atoms): 32 to 165 s each on one shared H100.", "turning groups about their bonds, with no energies: 2 s on 4 vCPUs (Intel Xeon).", "r²SCAN+rVV10 search for saddles and their ends in our DFT code, with the learned potential PET-MAD choosing the steps (118 atoms): 2,520 s on 16 vCPUs (AMD EPYC).", "r²SCAN+rVV10 relaxation of a molecule in our DFT code, with the learned potential PET-MAD choosing the steps (14 atoms): 95 s on 8 vCPUs (Intel Xeon).", "r²SCAN+rVV10 single point of a molecule in our DFT code, with a search for lower electronic states (14 atoms): 155 s on 8 vCPUs (Intel Xeon).", "rev-vdW-DF2 single point of a molecule in our DFT code, with a search for lower electronic states (14 atoms): 82 s on 8 vCPUs (Intel Xeon).", "RPBE single point of a molecule in our DFT code, with a search for lower electronic states (14 atoms): 60 s on 8 vCPUs (Intel Xeon).", "HSE06-D3(BJ) single point of a molecule in our DFT code, with a search for lower electronic states (14 atoms): 70 s on 8 vCPUs (Intel Xeon).", "ωB97M-V single point of a molecule in our DFT code, with a search for lower electronic states (14 atoms): 163 s on 8 vCPUs (Intel Xeon).", "rev-vdW-DF2 single point in our DFT code, with a search for lower electronic states (118 atoms): 33 s on 16 vCPUs (AMD EPYC).", "RPBE single point in our DFT code, with a search for lower electronic states (118 atoms): 21 s on 16 vCPUs (AMD EPYC).", "HSE06-D3(BJ) single point in our DFT code, with a search for lower electronic states (118 atoms): 17 s on one H200.", "ωB97M-V single point in our DFT code, with a search for lower electronic states (118 atoms): 26 s on one H200.", "rev-vdW-DF2 single points on 3 structures in our DFT code, with a search for lower electronic states (118 atoms): 150 s on 16 vCPUs (Intel Xeon 6975P-C).", "RPBE single points on 3 structures in our DFT code, with a search for lower electronic states (118 atoms): 270 s on 16 vCPUs (Intel Xeon).", "HSE06-D3(BJ) single points on 3 structures in our DFT code, with a search for lower electronic states (118 atoms): 66 s on one H100.", "ωB97M-V single points on 3 structures in our DFT code, with a search for lower electronic states (118 atoms): 76 s on one H100.", "r²SCAN+rVV10 force constants by finite differences in our DFT code, 4 runs (104 to 118 atoms): 375 to 2,189 s each on 16 vCPUs (AMD EPYC, Intel Xeon).", "r²SCAN+rVV10 force constants by finite differences in our DFT code (14 atoms): 709 s on 8 vCPUs (Intel Xeon).", "single points of a molecule or a capped cluster in HSE06-D3(BJ), ωB97M-V, r²SCAN+rVV10, in a triple-zeta basis, in our DFT code, 5 runs (6 to 20 atoms): 3 to 12 s each on 8 vCPUs (AMD EPYC).", "CCSD(T) of a molecule or a capped cluster in a triple-zeta basis, with MP2 in a quadruple-zeta one, in our DFT code, 3 runs (20 atoms): 100 to 161 s each on 16 vCPUs (Intel Xeon).", "CCSD(T) of a molecule or a capped cluster in a triple-zeta basis, with MP2 in a quadruple-zeta one, in our DFT code, 2 runs (6 to 14 atoms): 6 to 49 s each on 8 vCPUs (AMD EPYC)."]}